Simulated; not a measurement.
{"material": "amorphous NdScO₃ on Si", "family": "amorphous insulators on silicon, germanium and other cubic channels", "design": {"channel": "Si", "host": "Nd", "guest": "Sc", "share": 0.5, "nitrogen": 0}, "what": "one periodic stack of amorphous NdScO₃ and Si(001), with two interfaces", "formula": "Nd22Sc22O82Si88", "method": "A stack is periodic, with two abrupt interfaces on Si(001), and has no native oxide, interlayer, hydrogen or fixed charge. The insulator has just enough extra anions to take the electrons of the faces' cut bonds. The insulator was melted and quenched between the faces by the learned potential PET-MAD, with every mass set to 25 u, under restraints that keep the channel whole, its back bonds free of anions, the anions apart and the film unpolarised. Then r²SCAN relaxed it for up to about eight steps at one k-point, with the channel's inner planes held, and lined up the two sides by the potentials at their atoms. The insulator's edges are medians over 6 cells of the glass alone, which PET-MAD quenched and r²SCAN relaxed. They are from PBE0 with 1/ε∞ of exact exchange, in one snapshot of PET-MAD's zero-point and 300 K vibrations. The channel's edges are HSE06's at r²SCAN's lattice, with the valence edge raised as spin–orbit coupling raises r²SCAN's. The code is our DFT code, but for the channel's lattice and spin–orbit shift and the glass's ε∞, which are VASP's.", "check_against_measurements": {"summary": "This method failed its check, against internal photoemission from one group on 12 channels and photoemission from seven groups on silicon. Between channels, a change in the insulator's conduction edge over the channel's valence edge was 0.68 eV off (root mean square), where 0.5 was allowed and predicting no change gives 0.70. A change of insulator was 0.69 eV off for electrons, against 0.64, and 0.87 for holes, against 0.92. Without silica, both were about twice as far off as predicting no change. Against internal photoemission, the conduction edges of insulators other than silica lay 0.5 eV too low on silicon, on average, and 0.5 eV too high on germanium. Barriers for holes were 0.7 eV too high on average, and Al₂O₃'s and HfO₂'s on silicon 0.9 to 2.3 eV too high. Nine of the alloy channels weren't compared, SiGe among them. The channel's gap, which the barrier for electrons subtracts, is unchecked, as are the density, the permittivity and the bonds.", "properties": {}}, "known_limit": "Where our DFT code holds a lanthanide's 4f shell in the core, it uses pslibrary's PAW files with an added f projector. That projector was set by agreement with VASP, so a repeat in VASP isn't wholly independent.", "caveats": ["The potential feels no long-range field, and it sets where the ions near the interface end up, and so the interface's dipole. Melting eight pairs again in r²SCAN moved their mean barriers by up to 0.7 eV, and the standard errors leave that out.", "A stack has a gap if r²SCAN gives it over 0.3 eV at its one k-point. The others are averaged in, and the mean is unsound if they are the majority.", "The learned potential treated Nd as La. DFT has Nd with its 4f shell in the core, so the edges leave out any 4f levels.", "By our own rule, a cell is partly crystallised if its cations' strongest Bragg peak is over half a perfect crystal's. Glassy ones have 0.15 to 0.4 of it, and some lie between.", "The hybrid's gaps of these glasses can miss those of real films by about 2 eV either way. Silica's is 9.9 eV against a measured 8.9 (Afanas'ev and Stesmans, 2000)."], "against_photoemission": "This very pair wasn't compared. In the check's LaScO₃ on Si, the insulator's conduction edge over the channel's valence edge is 0.18 eV below one group's measured value, and the barrier for holes is within 0.1 eV of what follows from that group's gap of the insulator. In the check's Sc₂O₃ on Si, the insulator's conduction edge over the channel's valence edge is 0.33 eV below one group's measured value, and the barrier for holes is 0.51 eV above what follows from that group's gap of the insulator. This design may miss by another amount.", "this_stack": {"electron_barrier_ev": 1.706, "hole_barrier_ev": 2.538, "r2scan_gap_at_one_k_point_ev": 1.173}, "mean_of_all_stacks": {"electron_barrier_ev": 1.686, "hole_barrier_ev": 2.557, "percent_with_a_gap": 100.0}, "partly_crystallised": false, "strongest_bragg_peak_of_the_cations": 0.214, "mean_atom_of_the_channel_faces": {"bonds_to_insulator_anions": 2.0, "bonds_to_insulator_cations": 0.0, "bonds_along_the_face": 0.0, "share_with_under_four_bonds": 0.0}, "largest_force_left_ev_angstrom": 0.302, "quench_ps": 13.8, "structure_from_learned_potential": {"lattice_angstrom": [[10.88, 0.0, 0.0], [0.0, 10.88, 0.0], [0.0, 0.0, 31.01]], "sites_fractional": [["Si", 0.0425, 0.015, 0.4411], ["Si", 0.2393, 0.2322, 0.4375], ["Si", 0.9923, 0.4774, 0.4375], ["Si", 0.2828, 0.7718, 0.4434], ["Si", 0.4947, 0.9765, 0.4431], ["Si", 0.7844, 0.2733, 0.4414], ["Si", 0.5235, 0.5287, 0.443], ["Si", 0.7435, 0.73, 0.436], ["Si", 0.1277, 0.3681, 0.3932], ["Si", 0.3864, 0.1216, 0.398], ["Si", 0.1391, 0.8724, 0.3964], ["Si", 0.3809, 0.6279, 0.3973], ["Si", 0.6293, 0.3763, 0.3997], ["Si", 0.8862, 0.1226, 0.3985], ["Si", 0.6302, 0.8738, 0.3954], ["Si", 0.8839, 0.6204, 0.3942], ["Si", 0.0001, 0.2475, 0.3503], ["Si", 0.2564, 0.0029, 0.3517], ["Si", 0.0051, 0.753, 0.3521], ["Si", 0.2531, 0.5022, 0.3525], ["Si", 0.5043, 0.2524, 0.3535], ["Si", 0.7544, 0.0029, 0.3528], ["Si", 0.5016, 0.7513, 0.3511], ["Si", 0.7504, 0.4989, 0.3517], ["Si", 0.125, 0.125, 0.307], ["Si", 0.375, 0.375, 0.307], ["Si", 0.125, 0.625, 0.307], ["Si", 0.375, 0.875, 0.307], ["Si", 0.625, 0.125, 0.307], ["Si", 0.875, 0.375, 0.307], ["Si", 0.625, 0.625, 0.307], ["Si", 0.875, 0.875, 0.307], ["Si", 0.0, 0.0, 0.2631], ["Si", 0.25, 0.25, 0.2631], ["Si", 0.0, 0.5, 0.2631], ["Si", 0.25, 0.75, 0.2631], ["Si", 0.5, 0.0, 0.2631], ["Si", 0.75, 0.25, 0.2631], ["Si", 0.5, 0.5, 0.2631], ["Si", 0.75, 0.75, 0.2631], ["Si", 0.125, 0.375, 0.2193], ["Si", 0.375, 0.125, 0.2193], ["Si", 0.125, 0.875, 0.2193], ["Si", 0.375, 0.625, 0.2193], ["Si", 0.625, 0.375, 0.2193], ["Si", 0.875, 0.125, 0.2193], ["Si", 0.625, 0.875, 0.2193], ["Si", 0.875, 0.625, 0.2193], ["Si", 0.0, 0.25, 0.1754], ["Si", 0.25, 0.0, 0.1754], ["Si", 0.0, 0.75, 0.1754], ["Si", 0.25, 0.5, 0.1754], ["Si", 0.5, 0.25, 0.1754], ["Si", 0.75, 0.0, 0.1754], ["Si", 0.5, 0.75, 0.1754], ["Si", 0.75, 0.5, 0.1754], ["Si", 0.125, 0.125, 0.1316], ["Si", 0.375, 0.375, 0.1316], ["Si", 0.125, 0.625, 0.1316], ["Si", 0.375, 0.875, 0.1316], ["Si", 0.625, 0.125, 0.1316], ["Si", 0.875, 0.375, 0.1316], ["Si", 0.625, 0.625, 0.1316], ["Si", 0.875, 0.875, 0.1316], ["Si", 0.9972, 0.0016, 0.0857], ["Si", 0.245, 0.2529, 0.0852], ["Si", 0.0031, 0.4965, 0.087], ["Si", 0.2441, 0.7533, 0.0875], ["Si", 0.4967, 0.0001, 0.0875], ["Si", 0.7498, 0.251, 0.0896], ["Si", 0.495, 0.5031, 0.0876], ["Si", 0.7473, 0.7525, 0.087], ["Si", 0.1223, 0.3756, 0.0372], ["Si", 0.367, 0.1213, 0.0432], ["Si", 0.1167, 0.8721, 0.0406], ["Si", 0.3623, 0.6229, 0.044], ["Si", 0.623, 0.3738, 0.0475], ["Si", 0.8694, 0.1316, 0.0428], ["Si", 0.617, 0.8722, 0.0422], ["Si", 0.8717, 0.6206, 0.046], ["Si", 0.9691, 0.2747, 0.9942], ["Si", 0.2677, 0.9763, 0.9967], ["Si", 0.0013, 0.7212, 0.998], ["Si", 0.2238, 0.529, 0.994], ["Si", 0.5123, 0.2362, 0.0053], ["Si", 0.7163, 0.0285, 0.0021], ["Si", 0.4671, 0.7601, 0.0001], ["Si", 0.761, 0.4808, 0.0041], ["O", 0.4657, 0.2952, 0.9605], ["O", 0.5144, 0.0278, 0.6238], ["Nd", 0.8196, 0.4528, 0.8975], ["O", 0.0221, 0.4892, 0.6724], ["Sc", 0.2575, 0.4543, 0.6161], ["O", 0.866, 0.2313, 0.7588], ["O", 0.0071, 0.9575, 0.4882], ["Nd", 0.1415, 0.0948, 0.5459], ["O", 0.4249, 0.0407, 0.8043], ["O", 0.9855, 0.8305, 0.6467], ["Sc", 0.6603, 0.1525, 0.631], ["O", 0.9328, 0.0841, 0.5651], ["O", 0.0364, 0.422, 0.8871], ["Sc", 0.9422, 0.8972, 0.8355], ["Sc", 0.4108, 0.6254, 0.6749], ["Nd", 0.2659, 0.9922, 0.8554], ["O", 0.7781, 0.8278, 0.8589], ["O", 0.8641, 0.9973, 0.7877], ["O", 0.7792, 0.7097, 0.6811], ["Nd", 0.6163, 0.8202, 0.6386], ["O", 0.1423, 0.1239, 0.4563], ["Nd", 0.4566, 0.3217, 0.7096], ["O", 0.7035, 0.5373, 0.961], ["O", 0.3329, 0.5087, 0.7202], ["O", 0.0147, 0.0209, 0.8793], ["O", 0.6247, 0.2245, 0.7882], ["O", 0.5427, 0.8146, 0.5592], ["Sc", 0.6787, 0.6049, 0.7247], ["O", 0.6453, 0.4246, 0.5531], ["O", 0.4702, 0.4981, 0.4903], ["O", 0.8823, 0.3841, 0.4556], ["O", 0.5723, 0.299, 0.877], ["O", 0.7707, 0.9981, 0.6528], ["O", 0.2878, 0.3024, 0.4802], ["Nd", 0.4353, 0.9225, 0.7371], ["O", 0.3657, 0.3259, 0.7829], ["O", 0.8303, 0.5184, 0.8272], ["O", 0.5172, 0.2775, 0.621], ["O", 0.1879, 0.0777, 0.6235], ["O", 0.8274, 0.473, 0.742], ["Sc", 0.0186, 0.111, 0.7701], ["O", 0.3979, 0.7895, 0.6373], ["Nd", 0.1673, 0.5891, 0.8789], ["Nd", 0.6345, 0.9603, 0.8246], ["O", 0.3866, 0.877, 0.4562], ["O", 0.8263, 0.8361, 0.5703], ["O", 0.2819, 0.5084, 0.9469], ["Nd", 0.8952, 0.334, 0.6927], ["O", 0.3461, 0.0909, 0.6966], ["Sc", 0.4636, 0.2291, 0.8241], ["O", 0.5364, 0.7264, 0.7087], ["Nd", 0.8757, 0.8646, 0.7183], ["O", 0.108, 0.266, 0.7334], ["Nd", 0.4804, 0.3045, 0.5277], ["Nd", 0.3441, 0.7097, 0.5643], ["O", 0.2342, 0.7258, 0.4898], ["Nd", 0.9963, 0.9909, 0.9504], ["Sc", 0.6081, 0.4486, 0.6193], ["Sc", 0.0101, 0.2395, 0.8741], ["O", 0.5435, 0.7737, 0.8102], ["O", 0.936, 0.7724, 0.9545], ["Nd", 0.0343, 0.7161, 0.5223], ["O", 0.6103, 0.1292, 0.9851], ["Nd", 0.1952, 0.8606, 0.6502], ["O", 0.6735, 0.1054, 0.5645], ["Sc", 0.1528, 0.7805, 0.7842], ["O", 0.3022, 0.3432, 0.5662], ["Nd", 0.9085, 0.6325, 0.6284], ["Sc", 0.3708, 0.1576, 0.62], ["Sc", 0.5219, 0.9998, 0.5561], ["Sc", 0.898, 0.9554, 0.6098], ["Nd", 0.7928, 0.9983, 0.5104], ["O", 0.6057, 0.5269, 0.7835], ["O", 0.3732, 0.873, 0.9892], ["O", 0.1105, 0.6264, 0.9821], ["Sc", 0.1769, 0.4145, 0.5215], ["O", 0.2645, 0.763, 0.8356], ["O", 0.3722, 0.1036, 0.5556], ["O", 0.6845, 0.6208, 0.61], ["O", 0.0658, 0.5271, 0.4794], ["Sc", 0.9383, 0.6008, 0.7808], ["O", 0.864, 0.3811, 0.9837], ["Nd", 0.4853, 0.4876, 0.916], ["O", 0.1109, 0.2134, 0.8208], ["O", 0.7796, 0.9762, 0.959], ["O", 0.1113, 0.9542, 0.7989], ["O", 0.2857, 0.7594, 0.7384], ["O", 0.7491, 0.2168, 0.4882], ["O", 0.0334, 0.7109, 0.7346], ["O", 0.6517, 0.6044, 0.8833], ["O", 0.5751, 0.4877, 0.6843], ["O", 0.9972, 0.2136, 0.9473], ["O", 0.0488, 0.0345, 0.7107], ["O", 0.0123, 0.7248, 0.8269], ["Sc", 0.1527, 0.5755, 0.7106], ["O", 0.2774, 0.3037, 0.6569], ["Nd", 0.8461, 0.323, 0.5517], ["O", 0.5738, 0.9865, 0.8958], ["Sc", 0.6903, 0.6595, 0.8227], ["O", 0.7914, 0.7141, 0.7696], ["O", 0.2205, 0.6303, 0.6541], ["O", 0.6376, 0.6292, 0.4536], ["O", 0.5599, 0.0192, 0.4877], ["O", 0.803, 0.7788, 0.4812], ["Sc", 0.1845, 0.3468, 0.7835], ["Nd", 0.6889, 0.7911, 0.9261], ["Nd", 0.6919, 0.6437, 0.5371], ["O", 0.2138, 0.011, 0.9498], ["O", 0.64, 0.9625, 0.7424], ["O", 0.5065, 0.7014, 0.9545], ["O", 0.7799, 0.3304, 0.6242], ["O", 0.0566, 0.2938, 0.5386], ["O", 0.846, 0.2794, 0.8534], ["O", 0.1269, 0.523, 0.7817], ["Nd", 0.4034, 0.608, 0.7914], ["O", 0.4234, 0.5357, 0.6139], ["O", 0.169, 0.8331, 0.5739], ["Sc", 0.5188, 0.1588, 0.9139], ["O", 0.3692, 0.1618, 0.8776], ["Sc", 0.7654, 0.3619, 0.7958], ["Sc", 0.1797, 0.1559, 0.6858], ["Sc", 0.7155, 0.1263, 0.7444], ["O", 0.6612, 0.2184, 0.6946], ["O", 0.8918, 0.571, 0.5537], ["O", 0.1772, 0.5567, 0.5642], ["O", 0.3485, 0.5161, 0.8579]]}, "structure_after_r2scan": {"lattice_angstrom": [[10.88, 0.0, 0.0], [0.0, 10.88, 0.0], [0.0, 0.0, 31.01]], "sites_fractional": [["Si", 0.0367, 0.0159, 0.4408], ["Si", 0.2329, 0.2355, 0.4395], ["Si", 0.9867, 0.4841, 0.4368], ["Si", 0.286, 0.7721, 0.4418], ["Si", 0.4948, 0.9794, 0.4417], ["Si", 0.7864, 0.2726, 0.4395], ["Si", 0.5229, 0.5288, 0.4436], ["Si", 0.7376, 0.7327, 0.4368], ["Si", 0.1263, 0.3728, 0.3941], ["Si", 0.3831, 0.1267, 0.3991], ["Si", 0.1372, 0.8732, 0.3969], ["Si", 0.3834, 0.6278, 0.3966], ["Si", 0.6287, 0.3765, 0.4002], ["Si", 0.8867, 0.1237, 0.3969], ["Si", 0.6284, 0.8752, 0.3945], ["Si", 0.8788, 0.6254, 0.394], ["Si", 0.0023, 0.2496, 0.35], ["Si", 0.2559, 0.0038, 0.3521], ["Si", 0.0044, 0.7538, 0.3518], ["Si", 0.2538, 0.5026, 0.3523], ["Si", 0.5035, 0.2533, 0.3534], ["Si", 0.7545, 0.0027, 0.352], ["Si", 0.5019, 0.7514, 0.3503], ["Si", 0.7492, 0.4991, 0.3517], ["Si", 0.125, 0.125, 0.307], ["Si", 0.375, 0.375, 0.307], ["Si", 0.125, 0.625, 0.307], ["Si", 0.375, 0.875, 0.307], ["Si", 0.625, 0.125, 0.307], ["Si", 0.875, 0.375, 0.307], ["Si", 0.625, 0.625, 0.307], ["Si", 0.875, 0.875, 0.307], ["Si", 0.0, 0.0, 0.2631], ["Si", 0.25, 0.25, 0.2631], ["Si", 0.0, 0.5, 0.2631], ["Si", 0.25, 0.75, 0.2631], ["Si", 0.5, 0.0, 0.2631], ["Si", 0.75, 0.25, 0.2631], ["Si", 0.5, 0.5, 0.2631], ["Si", 0.75, 0.75, 0.2631], ["Si", 0.125, 0.375, 0.2193], ["Si", 0.375, 0.125, 0.2193], ["Si", 0.125, 0.875, 0.2193], ["Si", 0.375, 0.625, 0.2193], ["Si", 0.625, 0.375, 0.2193], ["Si", 0.875, 0.125, 0.2193], ["Si", 0.625, 0.875, 0.2193], ["Si", 0.875, 0.625, 0.2193], ["Si", 0.0, 0.25, 0.1754], ["Si", 0.25, 0.0, 0.1754], ["Si", 0.0, 0.75, 0.1754], ["Si", 0.25, 0.5, 0.1754], ["Si", 0.5, 0.25, 0.1754], ["Si", 0.75, 0.0, 0.1754], ["Si", 0.5, 0.75, 0.1754], ["Si", 0.75, 0.5, 0.1754], ["Si", 0.125, 0.125, 0.1316], ["Si", 0.375, 0.375, 0.1316], ["Si", 0.125, 0.625, 0.1316], ["Si", 0.375, 0.875, 0.1316], ["Si", 0.625, 0.125, 0.1316], ["Si", 0.875, 0.375, 0.1316], ["Si", 0.625, 0.625, 0.1316], ["Si", 0.875, 0.875, 0.1316], ["Si", 0.9977, 0.0015, 0.0857], ["Si", 0.2464, 0.2516, 0.0851], ["Si", 0.0003, 0.4992, 0.0851], ["Si", 0.2456, 0.7521, 0.0881], ["Si", 0.4957, 0.0011, 0.0876], ["Si", 0.7519, 0.2493, 0.0891], ["Si", 0.498, 0.5013, 0.0879], ["Si", 0.7489, 0.7512, 0.086], ["Si", 0.1256, 0.3758, 0.037], ["Si", 0.3679, 0.1211, 0.0419], ["Si", 0.1191, 0.8717, 0.0415], ["Si", 0.3675, 0.6238, 0.0451], ["Si", 0.6252, 0.3723, 0.047], ["Si", 0.8725, 0.1309, 0.0411], ["Si", 0.6171, 0.8745, 0.0429], ["Si", 0.8691, 0.6225, 0.0408], ["Si", 0.9745, 0.2762, 0.993], ["Si", 0.2653, 0.9738, 0.9964], ["Si", 0.0124, 0.7252, 0.996], ["Si", 0.2323, 0.5289, 0.9956], ["Si", 0.516, 0.2351, 0.0043], ["Si", 0.7172, 0.0261, 0.0014], ["Si", 0.4685, 0.7631, 0.0011], ["Si", 0.7585, 0.4731, 0.0], ["O", 0.4666, 0.2996, 0.9605], ["O", 0.5003, 0.0425, 0.6213], ["Nd", 0.8271, 0.502, 0.8934], ["O", 0.0205, 0.5042, 0.6698], ["Sc", 0.2414, 0.4674, 0.6169], ["O", 0.8429, 0.2582, 0.7586], ["O", 0.9965, 0.9578, 0.4874], ["Nd", 0.1344, 0.1322, 0.5448], ["O", 0.3988, 0.0545, 0.8008], ["O", 0.9848, 0.8511, 0.6437], ["Sc", 0.6428, 0.1661, 0.6309], ["O", 0.9227, 0.0976, 0.563], ["O", 0.0387, 0.4542, 0.8861], ["Sc", 0.9159, 0.9142, 0.8317], ["Sc", 0.4064, 0.6386, 0.6692], ["Nd", 0.229, 0.0103, 0.8511], ["O", 0.7489, 0.8509, 0.853], ["O", 0.8366, 0.0197, 0.784], ["O", 0.7668, 0.7371, 0.6784], ["Nd", 0.6115, 0.8381, 0.6344], ["O", 0.1356, 0.1252, 0.4567], ["Nd", 0.4461, 0.3527, 0.7127], ["O", 0.6924, 0.5053, 0.955], ["O", 0.3258, 0.5313, 0.7176], ["O", 0.0057, 0.021, 0.8764], ["O", 0.6001, 0.244, 0.7854], ["O", 0.5395, 0.824, 0.5554], ["Sc", 0.6645, 0.6301, 0.7208], ["O", 0.6473, 0.4397, 0.5513], ["O", 0.4594, 0.4954, 0.489], ["O", 0.8792, 0.3872, 0.4536], ["O", 0.5387, 0.3092, 0.8733], ["O", 0.7549, 0.0165, 0.6537], ["O", 0.2699, 0.3021, 0.4848], ["Nd", 0.4138, 0.9218, 0.7369], ["O", 0.3426, 0.3511, 0.7821], ["O", 0.8095, 0.5418, 0.8221], ["O", 0.5052, 0.2932, 0.6113], ["O", 0.1671, 0.1014, 0.6188], ["O", 0.8088, 0.4945, 0.737], ["Sc", 0.9915, 0.1338, 0.7679], ["O", 0.3956, 0.796, 0.6297], ["Nd", 0.1794, 0.6142, 0.8894], ["Nd", 0.6076, 0.9772, 0.8178], ["O", 0.3869, 0.8797, 0.4543], ["O", 0.7934, 0.8696, 0.5744], ["O", 0.2943, 0.5125, 0.9486], ["Nd", 0.8912, 0.3534, 0.6922], ["O", 0.2951, 0.0405, 0.6907], ["Sc", 0.4354, 0.2411, 0.8217], ["O", 0.5223, 0.7493, 0.7031], ["Nd", 0.8658, 0.8865, 0.7162], ["O", 0.0926, 0.2793, 0.7317], ["Nd", 0.4637, 0.3226, 0.5346], ["Nd", 0.3479, 0.7124, 0.561], ["O", 0.242, 0.7213, 0.4882], ["Nd", 0.9917, 0.995, 0.9463], ["Sc", 0.6079, 0.4598, 0.6176], ["Sc", 0.0007, 0.2744, 0.8761], ["O", 0.5186, 0.7894, 0.8049], ["O", 0.9665, 0.7775, 0.9497], ["Nd", 0.0436, 0.7377, 0.5195], ["O", 0.6127, 0.1279, 0.9843], ["Nd", 0.1998, 0.8795, 0.6407], ["O", 0.6626, 0.1295, 0.5624], ["Sc", 0.131, 0.7934, 0.7866], ["O", 0.2693, 0.3338, 0.5715], ["Nd", 0.9067, 0.6556, 0.6301], ["Sc", 0.3559, 0.1751, 0.6167], ["Sc", 0.5143, 0.0123, 0.5537], ["Sc", 0.8883, 0.9799, 0.6116], ["Nd", 0.7858, 0.9991, 0.5118], ["O", 0.5866, 0.5433, 0.7795], ["O", 0.3723, 0.8719, 0.9863], ["O", 0.1215, 0.6272, 0.9818], ["Sc", 0.1583, 0.429, 0.5215], ["O", 0.2308, 0.7897, 0.8425], ["O", 0.3656, 0.117, 0.5517], ["O", 0.6781, 0.6323, 0.6105], ["O", 0.0546, 0.5408, 0.4789], ["Sc", 0.9191, 0.6207, 0.776], ["O", 0.8732, 0.3846, 0.9825], ["Nd", 0.4917, 0.4943, 0.9154], ["O", 0.0853, 0.2323, 0.8201], ["O", 0.7753, 0.965, 0.9581], ["O", 0.0846, 0.9707, 0.7926], ["O", 0.2705, 0.7599, 0.745], ["O", 0.7574, 0.2093, 0.4856], ["O", 0.0174, 0.7349, 0.7319], ["O", 0.6435, 0.6298, 0.8817], ["O", 0.5609, 0.5076, 0.6811], ["O", 0.0035, 0.2181, 0.9454], ["O", 0.9987, 0.0738, 0.7052], ["O", 0.9815, 0.7437, 0.8228], ["Sc", 0.1476, 0.6045, 0.7104], ["O", 0.2839, 0.3018, 0.6624], ["Nd", 0.8222, 0.3029, 0.552], ["O", 0.5494, 0.0038, 0.8914], ["Sc", 0.6709, 0.6813, 0.8194], ["O", 0.7712, 0.7366, 0.7657], ["O", 0.2146, 0.6513, 0.6524], ["O", 0.6356, 0.63, 0.4564], ["O", 0.5632, 0.0195, 0.4862], ["O", 0.7961, 0.7888, 0.4813], ["Sc", 0.1599, 0.3652, 0.7821], ["Nd", 0.6463, 0.8314, 0.9177], ["Nd", 0.6993, 0.6604, 0.5389], ["O", 0.2055, 0.0095, 0.9504], ["O", 0.6136, 0.9865, 0.7412], ["O", 0.5129, 0.7023, 0.9563], ["O", 0.7697, 0.3352, 0.6258], ["O", 0.031, 0.3152, 0.5378], ["O", 0.8339, 0.3192, 0.8582], ["O", 0.1062, 0.5402, 0.7759], ["Nd", 0.3862, 0.6177, 0.7909], ["O", 0.4105, 0.5393, 0.6089], ["O", 0.1764, 0.8421, 0.5682], ["Sc", 0.4865, 0.1725, 0.9107], ["O", 0.3381, 0.1751, 0.875], ["Sc", 0.7408, 0.3855, 0.7938], ["Sc", 0.1606, 0.1596, 0.6838], ["Sc", 0.6942, 0.1469, 0.7411], ["O", 0.6247, 0.2352, 0.6924], ["O", 0.9005, 0.6265, 0.5568], ["O", 0.178, 0.5653, 0.5637], ["O", 0.3485, 0.5446, 0.8601]]}, "definitions": "The barrier for holes is the channel's valence edge less the insulator's, and that for electrons is the insulator's conduction edge less the channel's. By our own rule, the glass's valence edge passes over one filled level for every 20 anions, which in oxides usually puts it 0.2 to 0.7 eV under the highest, and with nitrogen can put it further. Its conduction edge passes over up to as many empty levels that are spread over fewer than ten atoms.", "run_times": ["r²SCAN and HSE06 on the channel's crystal in our DFT code (8 atoms): 26 s on 16 vCPUs (Intel Xeon).", "melt, quench and vibrations of the glass with PET-MAD, 6 runs (100 atoms): 2,525 to 7,124 s each on 4 vCPUs (AMD EPYC).", "r²SCAN relaxation of the glass in our DFT code, 6 runs (100 atoms): 123 to 867 s each on 16 vCPUs (AMD EPYC, Intel Xeon).", "levels of the glass in our DFT code, once with HSE06 and twice with dielectric-dependent PBE0, 6 runs (100 atoms): 252 to 1,923 s each on 16 vCPUs (AMD EPYC).", "melt and quench of the insulator on the channel with PET-MAD, 10 runs (214 atoms): 1,047 to 3,923 s each on 16 vCPUs (AMD EPYC).", "r²SCAN relaxation of the stack in our DFT code, 10 runs (214 atoms): 173 to 305 s each on 16 vCPUs (AMD EPYC, Intel Xeon)."]}